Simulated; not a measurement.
{"formula": "Ca2MgS3", "space_group": "Immm", "property": "infrared spectrum", "method": {"name": "r²SCAN, from the harmonic vibrations at Γ and the Born charges", "program": "dft", "known_error": "In our tests of r²SCAN on 200 measured infrared and Raman lines of 41 crystals, half of the frequencies were within 1.6% and nine in ten within 7%, soft ones worst, but no intensity was compared with a measurement."}, "notes": ["By symmetry, the optical modes are 2Ag + 2B2g + 2B3g, seen in Raman spectra alone; and 3B1u + 3B2u + 3B3u, seen in infrared spectra alone.", "Only a few kinds of bond are examined in naming a mode's motion, so it may also stretch others.", "The lines are at their harmonic, transverse frequencies. Stability away from Γ wasn't calculated. Intensities are areas, averaged over directions and for a mole of the formula as it's written. A relative one has the largest as 100, and is null where symmetry forbids the line. Brackets give the direction of the field that is absorbed. Only the main shares of the kinetic energy are given.", "The remaining notes are on the crystal's structure and ground state.", "The gap in r²SCAN is typically 20 to 30% too narrow, by our tests."], "caution": "Some of these results are doubtful; see the notes after them.", "values": {"infrared_active_lines": 9, "strongest_line_cm-1": 216, "its_intensity_km_per_mol": 605, "total_intensity_km_per_mol": 2969, "highest_polar_longitudinal_frequency_cm-1": 375, "lines": [{"frequency_cm-1": 76, "symmetry": "B2u (∥ b)", "relative_intensity": 72, "raman_active": false, "kinetic_energy": "Mg 73%, S 26%", "motion": "stretches Mg–S"}, {"frequency_cm-1": 155, "symmetry": "B2g", "relative_intensity": null, "raman_active": true, "kinetic_energy": "S 51%, Ca 49%"}, {"frequency_cm-1": 156, "symmetry": "B3u (∥ a)", "relative_intensity": 0, "raman_active": false, "kinetic_energy": "Mg 58%, Ca 27%, S 15%"}, {"frequency_cm-1": 166, "symmetry": "B3g", "relative_intensity": null, "raman_active": true, "kinetic_energy": "Ca 67%, S 33%"}, {"frequency_cm-1": 179, "symmetry": "B2u (∥ b)", "relative_intensity": 19, "raman_active": false, "kinetic_energy": "S 54%, Ca 32%"}, {"frequency_cm-1": 198, "symmetry": "B2g", "relative_intensity": null, "raman_active": true, "kinetic_energy": "Ca 51%, S 49%", "motion": "stretches Ca–S"}, {"frequency_cm-1": 206, "symmetry": "B3u (∥ a)", "relative_intensity": 93, "raman_active": false, "kinetic_energy": "S 64%, Mg 30%", "motion": "stretches Mg–S"}, {"frequency_cm-1": 216, "symmetry": "B1u (∥ c)", "relative_intensity": 100, "raman_active": false, "kinetic_energy": "S 65%, Ca 34%", "motion": "stretches Ca–S"}, {"frequency_cm-1": 225, "symmetry": "Ag", "relative_intensity": null, "raman_active": true, "kinetic_energy": "Ca 81%, S 19%"}, {"frequency_cm-1": 243, "symmetry": "B1u (∥ c)", "relative_intensity": 29, "raman_active": false, "kinetic_energy": "Mg 86%", "motion": "stretches Mg–S"}, {"frequency_cm-1": 258, "symmetry": "Ag", "relative_intensity": null, "raman_active": true, "kinetic_energy": "S 81%, Ca 19%", "motion": "stretches Ca–S"}, {"frequency_cm-1": 264, "symmetry": "B3u (∥ a)", "relative_intensity": 71, "raman_active": false, "kinetic_energy": "S 73%, Ca 26%", "motion": "stretches Ca–S"}, {"frequency_cm-1": 277, "symmetry": "B2u (∥ b)", "relative_intensity": 72, "raman_active": false, "kinetic_energy": "S 71%, Ca 28%", "motion": "stretches Ca–S"}, {"frequency_cm-1": 280, "symmetry": "B3g", "relative_intensity": null, "raman_active": true, "kinetic_energy": "S 67%, Ca 33%", "motion": "stretches Ca–S"}, {"frequency_cm-1": 283, "symmetry": "B1u (∥ c)", "relative_intensity": 34, "raman_active": false, "kinetic_energy": "S 82%, Ca 18%", "motion": "stretches Ca–S"}]}, "structure": {"cell": {"a": 3.899, "b": 5.594, "c": 11.725}, "sites": [["Ca", "4i", 0, 0, 0.3325], ["Mg", "2a", 0, 0, 0], ["S", "2d", 0.5, 0, 0.5], ["S", "4j", 0.5, 0, 0.1548]], "relaxed_in": "r²SCAN", "starting_structure": "a calculated one from the Alexandria database"}, "ground_state": {"method": "r²SCAN", "program": "dft", "energy_above_hull_meV_per_atom": 40, "magnetic_order": "none"}, "notes_on_the_results": {"notes": ["The second strongest line, at 206 cm⁻¹, is 93% as strong as the strongest, so a small error could make them change places.", "The Born charges, as means over directions and each element's atoms, are 2.33 for Ca, 2.37 for Mg and −2.34 for S.", "The remaining notes are on the crystal's structure and ground state.", "Another structure of this formula, one from OQMD in space group P-3m1, lies 13 meV per atom below the crystal."]}, "run_times": {"this_property": ["r²SCAN DFPT Γ-point phonons, permittivity and Born charges with their ground state (6 atoms, 64 k-points, further k-points of its own for the field's response): 46 s on 4 vCPUs (Intel Xeon).", "r²SCAN DFPT Γ-point phonons with their ground state (6 atoms, 320 k-points): 28 s on 16 vCPUs (Intel Xeon).", "Together these used 11 vCPU-minutes."]}}